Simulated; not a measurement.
{"formula": "Zr5Pt", "space_group": "Cm", "property": "optical response and colour of a metal", "method": {"name": "r²SCAN", "program": "dft", "known_error": "In our tests on 21 metals, its reflectance near 633 nm missed the measured one by 4 percentage points in the median, but by 19 to 28 in copper, TiN and AuAl₂, and in an earlier test by 38 in VN."}, "notes": ["The spectrum is that of independent particles, without local fields or spin–orbit coupling. The free electrons' damping isn't calculated, but taken as 0.1 eV. The transitions between bands are smeared by 0.1 eV, and their lifetimes, which would smooth peaks and dips, are left out.", "A reflectance is a flat surface's at normal incidence, and the colour is that of its mirror reflection in daylight. They and ε are means over polarisations. The film is free-standing and has that mean ε, and the sunlight is AM1.5G. The sphere is far smaller than the wavelength, and a value for a range is a mean over photon energy.", "The lowest plasmon is taken as the first energy at which ε₁ rises through zero with an ε₂ under 2, or under 5 if that zero is sharp. The strongest peak of energy loss can lie far higher. Over 8 eV ε₁ often grazes zero, so the plasmon can be many eV wide, and another zero could have counted. Its energy hasn't been tested against measurement."], "caution": "The crystal's structure or ground state is in some doubt; see the notes after the results.", "structure": {"cell": {"a": 10.96, "b": 3.279, "c": 7.746, "beta": 108.15}, "sites": [["Zr", "2a", 0, 0, 0], ["Zr", "2a", 0.0321, 0, 0.4148], ["Zr", "2a", 0.2984, 0, 0.138], ["Zr", "2a", 0.3701, 0, 0.6437], ["Zr", "2a", 0.6695, 0, 0.7759], ["Pt", "2a", 0.7231, 0, 0.3726]], "relaxed_in": "r²SCAN", "starting_structure": "a calculated one from the Alexandria database"}, "values": {"unscreened_plasma_energy_of_free_electrons_eV": 2.73, "least_unscreened_plasma_energy_over_polarisations_eV": 2.25, "polarisation_of_plasmon_and_onset": "in the direction in which the crystal conducts best", "lowest_plasmon_eV": 15.46, "interband_onset_eV": null, "reflectance_percent": {"450 nm": 57, "550 nm": 58, "633 nm": 58, "650 nm": 59}, "permittivity_at_633_nm": {"ε1": -2.9, "ε2": 23}, "interband_ε2": {"0.5 eV": 107, "0.75 eV": 64, "1 eV": 48, "1.25 eV": 40, "1.5 eV": 31, "2 eV": 23, "3 eV": 16, "5 eV": 8.8}, "plasmonic_quality_−ε1/ε2_at_633_nm": 0.12, "colour_CIELAB": {"L*": 81, "a*": 0, "b*": 1, "C*": 1}, "sunlight_absorbed_by_an_opaque_piece_percent": 37, "daylight_through_a_10_nm_film_percent": 19, "width_of_hyperbolic_range_eV": 0.0, "absorption_of_a_small_sphere_in_water_um2_per_um3": {"400 to 700 nm": 13, "700 to 1350 nm": 4.2}, "mean_interband_ε2_from_800_to_2500_nm": 53}, "ground_state": {"method": "r²SCAN", "program": "dft", "energy_above_hull_meV_per_atom": 82, "magnetic_order": "none"}, "notes_on_the_results": {"notes": ["The free electrons' plasma energy is 2.73 eV (3.4 along b, 2.4 at 3° from c and 2.3 nearly perpendicular to the bc plane). The plasmon is given for light polarised in the direction in which the crystal conducts best. With the transitions between bands, the lowest plasmon lies at 15.46 eV, where that polarisation's ε₁ rises through zero and ε₂, with the free electrons' part, is 0.79.", "For light polarised in the direction in which the crystal conducts best, the ε₂ of the transitions between bands is already over 1 at 0.3 eV, the lowest energy that is looked at, so no onset is given. A clear window, in which it stays under 1 just above the plasmon, is looked for only where the plasmon lies under 5 eV.", "At 633 nm, depending on the polarisation, the reflectance runs from 57 to 59%, a contrast of 2 points.", "The absorption of a small sphere of it in water has no strong, clear peak between 0.5 and 5 eV, but rises to 61 μm² per μm³ by 5 eV. The sphere's plasmon needs ε₁ near −3.5 and a small ε₂.", "From 0.3 eV, the lowest energy that is looked at, to 0.40 eV, ε₁ is negative for one polarisation and positive for another, and that is the widest of several such stretches. But to count as hyperbolic it has to be larger in size than ε₂ in both, and no such range is 0.05 eV wide. Within that stretch it comes nearest at 0.30 eV, where ε is −52 + 215i along b and 32 + 221i at 30° from a.", "The remaining notes are on the crystal's structure and ground state.", "Started from a learned potential's guess instead, DFT relaxes the crystal into another form, with space group C2/m and 21.38 Å³ per atom, which is 9 meV per atom lower.", "Another structure of this formula, one from Alexandria in space group P4/mmm, lies 9 meV per atom below the crystal."]}, "run_times": {"this_property": ["r²SCAN single point with independent-particle optics (6 atoms, 480 k-points, 240-point k-mesh for the optics, 108 bands, k·p interpolation between the k-points): 69 s on 4 vCPUs (AMD EPYC)."]}}